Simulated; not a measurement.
{"formula": "Cd4TeSe3", "space_group": "Pmm2", "property": "effective masses", "method": {"name": "r²SCAN+rVV10 without spin–orbit coupling or phonons, as the bare bands' conductivity masses, averaged over each edge's carriers at 300 K", "program": "The DFT code and BoltzTraP2 26.3.1", "known_error": "In our tests against HSE06 with spin–orbit coupling, r²SCAN's mean masses were 8% off for the electrons of 12 semiconductors and 13% off for the holes of nine, which were mostly too light."}, "notes": ["A carrier's mass is the harmonic mean over directions.", "The distance to the next band is the least at one k-point, among the states within 0.1 eV of the edge.", "Spin–orbit coupling on its heavy atoms can change the masses markedly.", "The remaining notes are on the crystal's structure and ground state.", "Without spin–orbit coupling, a narrow gap in r²SCAN+rVV10 of a compound of Sb, Te, Hg or Tl can be too wide as well as too narrow.", "With spin–orbit coupling a gap in r²SCAN+rVV10 is usually too narrow, so it needn't be nearer the real one than the gap without."], "structure": {"cell": {"a": 4.392, "b": 8.785, "c": 6.19}, "sites": [["Cd", "1a", 0, 0, 0], ["Cd", "1b", 0, 0.5, 0.0378], ["Cd", "2h", 0.5, 0.2617, 0.5376], ["Te", "1c", 0.5, 0, 0.2791], ["Se", "1d", 0.5, 0.5, 0.2778], ["Se", "2g", 0, 0.2586, 0.7787]], "relaxed_in": "r²SCAN+rVV10", "starting_structure": "a calculated one from the Materials Project"}, "values": {"electron_mass_mₑ": 0.099, "electron_masses_by_direction_mₑ": {"along a": 0.098, "along c": 0.1, "along b": 0.1}, "electron_density_of_states_mass_mₑ": 0.093, "effective_density_of_conduction_states_at_300_K_per_cm3": 7.1e+17, "conduction_bottom_at": "Γ", "distance_to_the_next_conduction_band_eV": 2.05, "hole_mass_mₑ": 0.5, "hole_masses_by_direction_mₑ": {"along a": 0.2, "along c": 1.1, "along b": 45}, "hole_density_of_states_mass_mₑ": 1.3, "effective_density_of_valence_states_at_300_K_per_cm3": 3.9e+19, "valence_top_at": "Γ", "distance_to_the_next_valence_band_eV": 0.08}, "ground_state": {"method": "r²SCAN+rVV10", "program": "dft", "energy_above_hull_meV_per_atom": 8, "magnetic_order": "none"}, "run_times": {"this_property": ["r²SCAN+rVV10 single point with band energies (8 atoms, 96 k-points, bands at 48 k-points): 25 s on 4 vCPUs (AMD EPYC).", "r²SCAN+rVV10 single point with band energies, 5 runs (8 atoms, 96 k-points): from 20 s (bands at 148 k-points) to 45 s (bands at 320 k-points) on 16 vCPUs, summing to 3.0 min.", "BoltzTraP2, band interpolation and Boltzmann transport (8 atoms, 4 bands, 680 irreducible k-points): 18 s on 4 vCPUs (AMD EPYC).", "Together these used 51 vCPU-minutes."]}}